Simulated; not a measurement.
{"formula": "Ba3Sc2PuO9", "space_group": "P-3m1", "property": "magnetic ground state among collinear orders", "method": {"name": "r²SCAN", "program": "dft", "known_error": "On compounds of Ce, Yb and the actinides in our tests, it told rightly whether a magnet has a net moment or is an antiferromagnet in 29 of 41, and gave moments to 30 of 43 that have no magnetic order."}, "notes": ["The moments are spins alone, and a site's is that within a sphere whose radius is about 0.4 of its atom's shortest bond.", "A label such as O2 counts that element's sites, in the structure's order.", "A partly filled 5f shell has several states in r²SCAN, and a calculation can end in one that is up to 0.1 eV per atom above the lowest, with another gap and another ranking of the magnetic orders.", "The moments on plutonium are the spins alone, without the orbital moment, which opposes the spin and is usually as large or larger. The real moments on plutonium, and their order, may be quite different, or they may vanish.", "r²SCAN puts the filled 5f levels of plutonium too high and the empty ones too low, so the real gap may be much wider than r²SCAN's, as it was by 1.5 to 2 eV in our tests of three dioxides.", "The ground state's two gaps alone don't show whether spin–orbit coupling has inverted the bands.", "With spin–orbit coupling a gap in r²SCAN is usually too narrow, unless the bands are inverted, so it needn't be nearer the real one than the gap without."], "caution": "Some of these results are doubtful; see the notes after them.", "values": {"magnetic_order": "ferromagnetic", "kind_of_order_is_decided_in_this_method": false, "net_moment_μB_per_formula_unit": 2.0, "magnetisation_T": 0.11, "site_moments_μB": {"Pu": 2.03, "O2": -0.06}, "with_spin_orbit": {"sizes_of_spin_moments_μB": {"Pu": 1.77}, "net_spin_moment_μB_per_formula_unit": 1.75}, "without_it_on_the_same_k_points": {"sizes_of_spin_moments_μB": {"Pu": 2.03}, "net_spin_moment_μB_per_formula_unit": 2.0}, "list_of_orders": [{"order": "spins opposed in none of the Pu–Pu pairs at 5.92 Å and all at 7.32 Å", "energy_meV_per_magnetic_atom": -0.1}, {"order": "parallel spins", "energy_meV_per_magnetic_atom": 0}, {"order": "spins opposed in 2/3 of the Pu–Pu pairs at 5.92 Å and all at 7.32 Å", "energy_meV_per_magnetic_atom": 1.3}, {"order": "spins opposed in 2/3 of the Pu–Pu pairs at 5.92 Å and none at 7.32 Å", "energy_meV_per_magnetic_atom": 1.5}]}, "structure": {"cell": {"a": 5.916, "c": 7.318}, "sites": [["Ba", "1a", 0, 0, 0], ["Ba", "2d", "1/3", "2/3", 0.3177], ["Sc", "2d", "1/3", "2/3", 0.8489], ["Pu", "1b", 0, 0, 0.5], ["O", "3e", 0.5, 0, 0], ["O", "6i", 0.1637, 0.8363, 0.6636]], "relaxed_in": "r²SCAN", "starting_structure": "a calculated one from the Alexandria database"}, "ground_state": {"method": "r²SCAN", "program": "dft", "energy_above_hull_meV_per_atom": 0}, "notes_on_the_results": {"notes": ["The values with spin–orbit coupling rest on a further run, with no atom moved and the spins started along c. All the others leave it out. A first run with the coupling lost most or all of the spin moments, or their order, so the values with it are from a repeat, which started from larger moments and ended lower in energy. A small change in an actinide's spin doesn't show that the coupling matters little.", "By their coarse meshes of k-points, the list's energies can be several meV off.", "The magnetic order is undecided, since the lowest states are too close to rank with confidence. One of them has opposed spins and no net moment, and the values are for another.", "No state is clearly lower than this one, of those found from five collinear starts. The list's distances and energies, per Pu, are from rougher runs with fewer k-points, on the structure relaxed from parallel spins. With the full k-points, and relaxed only where that promised a gain, the best other state lies 0.1 meV per Pu lower. That is so slight that parallel spins are shown by convention. In the rougher runs, an opposed order at +1.5 meV per Pu has a gap in r²SCAN that is 0.15 eV wider than parallel spins'. The list leaves out the state without moments, which lies at +337."]}}